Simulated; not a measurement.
{"formula": "Li3PuS3", "space_group": "R-3", "property": "refractive index and optical absorption", "method": {"name": "r²SCAN by independent particles, moved to HSE06's gap, without excitons, local fields, phonons or spin–orbit coupling", "program": "dft", "known_error": "In our test on PbTe, whose gap spin–orbit coupling nearly closes, this method falsely made it a solar cell of 28% efficiency."}, "notes": ["Spin–orbit coupling, which is left out, splits a partly filled f shell, and may change the gap and this spectrum markedly.", "The onsets share the error of HSE06's gap. We have no test on such magnets, and in our tests on four magnetic dioxides of actinides HSE06 missed the measured gap by 0.3 eV on average.", "The remaining notes are on the crystal's structure and ground state.", "A partly filled 5f shell has several states in r²SCAN, and a calculation can end in one that is up to 0.1 eV per atom above the lowest, with another gap and another ranking of the magnetic orders.", "r²SCAN puts the filled 5f levels of plutonium too high and the empty ones too low, so the real gap may be much wider than r²SCAN's.", "With spin–orbit coupling a gap in r²SCAN is usually too narrow, so it needn't be nearer the real one than the gap without.", "r²SCAN can choose the wrong magnetic order, or give one to a crystal that really has none."], "caution": "Some of these results are doubtful; see the notes after them.", "structure": {"cell": {"a": 7.057, "c": 19.656}, "sites": [["Li", "18f", 0.0101, 0.3061, 0.1224], ["Pu", "6c", 0, 0, 0.3335], ["S", "18f", 0.0041, 0.3639, 0.9148]], "relaxed_in": "r²SCAN", "starting_structure": "a calculated one from the Alexandria database"}, "values": {"refractive_index_at_long_wavelengths": 2.11, "electronic_permittivity": 4.46, "refractive_index_at_589_nm": 2.22, "refractive_index_at_589_nm_by_polarisation": {"across c": 2.24, "along c": 2.18}, "birefringence_at_long_wavelengths": 0.061, "birefringence_at_589_nm": 0.124, "abbe_number": null, "onset_of_direct_absorption_at_1_per_μm_eV": 2.57, "onset_above_band_gap_eV": 0.2, "onset_of_direct_absorption_at_10_per_μm_eV": 4.12, "direct_absorption_at_589_nm_per_μm": 0, "efficiency_of_an_ideal_solar_cell_0.5_μm_thick_by_direct_absorption_percent": 10.3}, "ground_state": {"method": "r²SCAN", "program": "dft", "energy_above_hull_meV_per_atom": 25, "magnetic_order": "ferromagnetic", "kind_of_order_is_decided_in_this_method": false}, "notes_on_the_results": {"notes": ["Spin–orbit coupling takes much of r²SCAN's gap, so this spectrum, which lacks it, may be far from the real one.", "Every transition is moved up by 1.68 eV, which makes the least direct gap 2.45 eV, as in HSE06. The band gap in HSE06 is 2.37 eV, and without phonons nothing is absorbed between the two.", "The transition across r²SCAN's least direct gap, at Γ, is forbidden or nearly so: its Kane energy 2|p|²/m is under 0.01 eV. The first transition at that point whose mean Kane energy is 1 eV or more lies 2.61 eV higher.", "The polarisations' onsets lie close together: their spread, from where one reaches 1 per μm to where all do, is 0.06 eV.", "Up to 9 eV, the mean ε₂, smoothed by 0.1 eV, has peaks of 0.90 at 2.7 eV, 2.6 at 4.8 eV and 5.9 at 6.8 eV.", "The mean index rises by 0.2076 from 656 to 486 nm, for an Abbe number of 5.9, which doesn't count, since the crystal absorbs at or near those wavelengths.", "Sunlight (AM1.5G) offers 8.0 mA/cm² above the band gap of 2.37 eV, of which a film 500 nm thick on a mirror, with no reflection at its front, absorbs 5.5 by direct transitions. With only the radiative loss of a perfect absorber with that gap, a film's efficiency would be 10.3%. That is as uncertain as the absorption near the edge.", "The shift exceeds the gap that it corrects, so the strength of the absorption near the edge is uncertain. Where that absorption is strong, the index is uncertain too, even at long wavelengths. In a magnet one shift for all transitions is crude, and those within an ion's own shell, which colour many such crystals, are missing. Its magnetic order, with its orbitals, has less symmetry than the given structure, and so adds to any difference between polarisations. Domains, or warmth, would average that part out. With Pu, spin–orbit coupling could lower the edge by anything from almost nothing to about 1.2 eV, and no value from this spectrum is corrected for that. If p, d or f levels of Pu form a band edge, spin–orbit coupling mixes them, which can brighten a weak or forbidden transition, though not one that parity forbids. r²SCAN misplaces the f levels of Pu, so the transitions from or to them are unreliable.", "The order of its spins splits polarisations that the given structure makes alike, so the spread of the onsets is unsure, and the birefringence may owe something to that order.", "The remaining notes are on the crystal's structure and ground state.", "The ground state's moments on plutonium are the spins alone, without the orbital moments that spin–orbit coupling brings. The real moments on plutonium, and their order, may be quite different, or they may vanish.", "A distortion to a lower symmetry strains the crystal by up to 0.4%, which is averaged out in the structure that is given."]}, "run_times": {"this_property": ["HSE06 single point with band energies, 2 runs (14 atoms, 3×3×3 k-mesh, bands at 8 k-points, spin-polarised): 5.5 to 15 min each on 16 vCPUs (Intel Xeon).", "PBEsol+U single point, 2 runs (14 atoms, 12 k-points, spin-polarised): 13 to 42 s each on 4 vCPUs (Intel Xeon).", "PBEsol+U single point (14 atoms, 12 k-points, spin-polarised): 29 s on 16 vCPUs (Intel Xeon).", "PBEsol+U search for the lowest filling of the orbitals (14 atoms, 12 k-points, spin-polarised, light settings): 2.7 min on 4 vCPUs (Intel Xeon).", "r²SCAN single point with independent-particle optics, 2 runs (14 atoms, 168 k-points, spin-polarised): 7.1 min (1 k-point for the optics, 44 empty bands) and 26 min (79 empty bands, k·p interpolation between the k-points) on 16 vCPUs (Intel Xeon).", "Together these used 15 vCPU-hours."]}}